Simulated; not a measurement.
{"series": "surface segregation, as the face changes (dopant: Ga; crystal: Si; cover: H)", "what_changes": "the face", "about": "These values are gathered from the members' own records, and the series may have further members that aren't given here. A pair of members is compared in the methods that have both. The methods disagree on it if two put it in opposite orders, each by more than any stated margin, and it's otherwise too close to tell if one is within that margin. Signs are counted likewise. A percentage is null where the mean size is within the margin. Agreement between methods doesn't show that they're right.", "quantities": [{"quantity": "the segregation energy from a deep layer to the lowest site in the outermost layer of the atoms that it replaces, with any cover left in place, in eV", "methods_and_checks": ["Plane-wave PAW DFT on slabs in VASP 6.6.1, with no zero-point terms. The structures were relaxed with r²SCAN+rVV10, and any other method is a single point on those. This sort of step missed our check against measurements. Against 6 measured segregation enthalpies on Si(001) and Ge(001), r²SCAN+rVV10 was off by 0.29 eV on average (53% of their mean size), and too low in 4. On the same structures the error was 0.30 eV (53%) in HSE06-D3(BJ), 0.26 eV (47%) in rev-vdW-DF2, 0.28 eV (51%) in RPBE. Of 9 differences over 0.3 eV between those cases, r²SCAN+rVV10 had the right sign in 8, and was off by 0.39 eV (72%) on average. The references are all one laboratory's, from growth that may not have reached equilibrium, and no compound was checked. These checks, and any counts of repeated searches, are from calculations in our DFT code, another code. On our DFT code's structures for 81 cases, VASP's barriers and energies differed from that code's by a mean 0.016 eV in r²SCAN+rVV10 (1.4% of their mean size), by 0.009 eV or less in HSE06-D3(BJ) and RPBE (under 1%), and by 0.031 eV in rev-vdW-DF2 (3%). In the 38 quickest of 64 cases that were repeated whole, r²SCAN+rVV10's values differed by a median 0.013 eV (1%). But three of those searches ended with another path or site, and had values up to fourfold, or 1.5 eV, apart. RPBE has no dispersion term, so can put a state that dispersion binds, as it does a large adsorbed molecule, far too high. The methods' agreement is therefore also counted without it. "], "members": [{"member": "(001)-2×1", "note": "Its own record lists a doubt.", "r²SCAN+rVV10": 0.18, "HSE06-D3(BJ)": 0.13, "rev-vdW-DF2": 0.1, "RPBE": 0.03}, {"member": "(110)", "r²SCAN+rVV10": 0.41, "HSE06-D3(BJ)": 0.41, "rev-vdW-DF2": 0.33, "RPBE": 0.35}], "agreement": {"margin": 0.03, "all methods but RPBE": {"on_each_member's_sign": {"agree": 2, "disagree": 0}, "on_each_pair's_order": {"agree": 1, "disagree": 0}}, "all methods": {"on_each_member's_sign": {"agree": 1, "disagree": 0, "too_close_to_tell": 1}, "on_each_pair's_order": {"agree": 1, "disagree": 0}}, "HSE06-D3(BJ) against r²SCAN+rVV10": {"on_each_member's_sign": {"agree": 2, "disagree": 0}, "on_each_pair's_order": {"agree": 1, "disagree": 0}, "mean_difference": -0.025, "mean_absolute_difference_as_percent_of_the_mean_size": 8.5, "mean_absolute_difference_in_changes_between_members_as_percent_of_their_mean_size": 21.7}, "rev-vdW-DF2 against r²SCAN+rVV10": {"on_each_member's_sign": {"agree": 2, "disagree": 0}, "on_each_pair's_order": {"agree": 1, "disagree": 0}, "mean_difference": -0.08, "mean_absolute_difference_as_percent_of_the_mean_size": 27.1, "mean_absolute_difference_in_changes_between_members_as_percent_of_their_mean_size": 0.0}, "RPBE against r²SCAN+rVV10": {"on_each_member's_sign": {"agree": 1, "disagree": 0, "too_close_to_tell": 1}, "on_each_pair's_order": {"agree": 1, "disagree": 0}, "mean_difference": -0.105, "mean_absolute_difference_as_percent_of_the_mean_size": 35.6, "mean_absolute_difference_in_changes_between_members_as_percent_of_their_mean_size": 39.1}}}, {"quantity": "the segregation energy from a deep layer to the lowest site in the second outermost layer of the atoms that it replaces, with any cover left in place, in eV", "methods_and_checks": ["Plane-wave PAW DFT on slabs in VASP 6.6.1, with no zero-point terms. The structures were relaxed with r²SCAN+rVV10, and any other method is a single point on those. This sort of step missed our check against measurements. Against 6 measured segregation enthalpies on Si(001) and Ge(001), r²SCAN+rVV10 was off by 0.29 eV on average (53% of their mean size), and too low in 4. On the same structures the error was 0.30 eV (53%) in HSE06-D3(BJ), 0.26 eV (47%) in rev-vdW-DF2, 0.28 eV (51%) in RPBE. Of 9 differences over 0.3 eV between those cases, r²SCAN+rVV10 had the right sign in 8, and was off by 0.39 eV (72%) on average. The references are all one laboratory's, from growth that may not have reached equilibrium, and no compound was checked. These checks, and any counts of repeated searches, are from calculations in our DFT code, another code. On our DFT code's structures for 81 cases, VASP's barriers and energies differed from that code's by a mean 0.016 eV in r²SCAN+rVV10 (1.4% of their mean size), by 0.009 eV or less in HSE06-D3(BJ) and RPBE (under 1%), and by 0.031 eV in rev-vdW-DF2 (3%). In the 38 quickest of 64 cases that were repeated whole, r²SCAN+rVV10's values differed by a median 0.013 eV (1%). But three of those searches ended with another path or site, and had values up to fourfold, or 1.5 eV, apart. RPBE has no dispersion term, so can put a state that dispersion binds, as it does a large adsorbed molecule, far too high. The methods' agreement is therefore also counted without it. "], "members": [{"member": "(001)-2×1", "note": "Its own record lists a doubt.", "r²SCAN+rVV10": 0.09, "HSE06-D3(BJ)": 0.1, "rev-vdW-DF2": 0.05, "RPBE": 0.03}, {"member": "(110)", "r²SCAN+rVV10": 0.08, "HSE06-D3(BJ)": 0.09, "rev-vdW-DF2": 0.06, "RPBE": 0.06}], "agreement": {"margin": 0.03, "all methods but RPBE": {"on_each_member's_sign": {"agree": 2, "disagree": 0}, "on_each_pair's_order": {"agree": 0, "disagree": 0, "too_close_to_tell": 1}}, "all methods": {"on_each_member's_sign": {"agree": 1, "disagree": 0, "too_close_to_tell": 1}, "on_each_pair's_order": {"agree": 0, "disagree": 0, "too_close_to_tell": 1}}, "HSE06-D3(BJ) against r²SCAN+rVV10": {"on_each_member's_sign": {"agree": 2, "disagree": 0}, "on_each_pair's_order": {"agree": 0, "disagree": 0, "too_close_to_tell": 1}, "mean_difference": 0.01, "mean_absolute_difference_as_percent_of_the_mean_size": 11.8, "mean_absolute_difference_in_changes_between_members_as_percent_of_their_mean_size": null}, "rev-vdW-DF2 against r²SCAN+rVV10": {"on_each_member's_sign": {"agree": 2, "disagree": 0}, "on_each_pair's_order": {"agree": 0, "disagree": 0, "too_close_to_tell": 1}, "mean_difference": -0.03, "mean_absolute_difference_as_percent_of_the_mean_size": 35.3, "mean_absolute_difference_in_changes_between_members_as_percent_of_their_mean_size": null}, "RPBE against r²SCAN+rVV10": {"on_each_member's_sign": {"agree": 1, "disagree": 0, "too_close_to_tell": 1}, "on_each_pair's_order": {"agree": 0, "disagree": 0, "too_close_to_tell": 1}, "mean_difference": -0.04, "mean_absolute_difference_as_percent_of_the_mean_size": 47.1, "mean_absolute_difference_in_changes_between_members_as_percent_of_their_mean_size": null}}}, {"quantity": "the segregation energy from a deep layer to a bare top site, whose covering atom goes to the gas as half a molecule, in eV", "methods_and_checks": ["Plane-wave PAW DFT on slabs in VASP 6.6.1, with no zero-point terms. The structures were relaxed with r²SCAN+rVV10, and any other method is a single point on those. This sort of step missed our check against measurements. Against 6 measured segregation enthalpies on Si(001) and Ge(001), r²SCAN+rVV10 was off by 0.29 eV on average (53% of their mean size), and too low in 4. On the same structures the error was 0.30 eV (53%) in HSE06-D3(BJ), 0.26 eV (47%) in rev-vdW-DF2, 0.28 eV (51%) in RPBE. Of 9 differences over 0.3 eV between those cases, r²SCAN+rVV10 had the right sign in 8, and was off by 0.39 eV (72%) on average. The references are all one laboratory's, from growth that may not have reached equilibrium, and no compound was checked. These checks, and any counts of repeated searches, are from calculations in our DFT code, another code. On our DFT code's structures for 81 cases, VASP's barriers and energies differed from that code's by a mean 0.016 eV in r²SCAN+rVV10 (1.4% of their mean size), by 0.009 eV or less in HSE06-D3(BJ) and RPBE (under 1%), and by 0.031 eV in rev-vdW-DF2 (3%). In the 38 quickest of 64 cases that were repeated whole, r²SCAN+rVV10's values differed by a median 0.013 eV (1%). But three of those searches ended with another path or site, and had values up to fourfold, or 1.5 eV, apart. RPBE has no dispersion term, so can put a state that dispersion binds, as it does a large adsorbed molecule, far too high. The methods' agreement is therefore also counted without it. "], "members": [{"member": "(001)-2×1", "note": "Its own record lists a doubt.", "r²SCAN+rVV10": -0.2, "HSE06-D3(BJ)": -0.44, "rev-vdW-DF2": -0.22, "RPBE": -0.37}, {"member": "(110)", "r²SCAN+rVV10": -0.13, "HSE06-D3(BJ)": -0.41, "rev-vdW-DF2": -0.12, "RPBE": -0.23}], "agreement": {"margin": 0.03, "all methods but RPBE": {"on_each_member's_sign": {"agree": 2, "disagree": 0}, "on_each_pair's_order": {"agree": 0, "disagree": 0, "too_close_to_tell": 1}}, "all methods": {"on_each_member's_sign": {"agree": 2, "disagree": 0}, "on_each_pair's_order": {"agree": 0, "disagree": 0, "too_close_to_tell": 1}}, "HSE06-D3(BJ) against r²SCAN+rVV10": {"on_each_member's_sign": {"agree": 2, "disagree": 0}, "on_each_pair's_order": {"agree": 0, "disagree": 0, "too_close_to_tell": 1}, "mean_difference": -0.26, "mean_absolute_difference_as_percent_of_the_mean_size": 157.6, "mean_absolute_difference_in_changes_between_members_as_percent_of_their_mean_size": 57.1}, "rev-vdW-DF2 against r²SCAN+rVV10": {"on_each_member's_sign": {"agree": 2, "disagree": 0}, "on_each_pair's_order": {"agree": 1, "disagree": 0}, "mean_difference": -0.005, "mean_absolute_difference_as_percent_of_the_mean_size": 9.1, "mean_absolute_difference_in_changes_between_members_as_percent_of_their_mean_size": 42.9}, "RPBE against r²SCAN+rVV10": {"on_each_member's_sign": {"agree": 2, "disagree": 0}, "on_each_pair's_order": {"agree": 1, "disagree": 0}, "mean_difference": -0.135, "mean_absolute_difference_as_percent_of_the_mean_size": 81.8, "mean_absolute_difference_in_changes_between_members_as_percent_of_their_mean_size": 100.0}}}]}